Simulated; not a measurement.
{"formula": "AgCd2PaO6", "space_group": "C2/m", "property": "spin–orbit splittings at the band edges", "method": {"name": "r²SCAN with spin–orbit coupling", "program": "dft", "known_error": "In our tests on 11 semiconductors with no atom heavier than tellurium, r²SCAN's split-off energies were typically 5% under the measured ones (in Carrier and Wei, arXiv:cond-mat/0403409), while its gaps are usually too narrow, and its spin splittings have had only one test against measurement (Sakano et al., arXiv:1205.3005)."}, "notes": ["The bands, and so the gap, were made self-consistent with spin–orbit coupling, with no atom moved.", "The crystal has an inversion, which with time reversal keeps every level twofold, so no band's spins are split.", "Coordinates of k are in the reciprocal axes of the conventional cell.", "The remaining notes are on the crystal's structure and ground state.", "Few compounds of Pa have been made, so a missing competing phase is likelier than usual.", "Where empty 5f levels set the gap, that in r²SCAN can be far narrower than a hybrid functional's, and we haven't tested it against measurement.", "With spin–orbit coupling a gap in r²SCAN is usually too narrow, so it needn't be nearer the real one than the gap without."], "structure": {"cell": {"a": 10.781, "b": 5.734, "c": 5.312, "beta": 116.25}, "sites": [["Ag", "2a", 0, 0, 0], ["Cd", "4i", 0.2516, 0, 0.8143], ["Pa", "2d", 0, 0.5, 0.5], ["O", "4i", 0.3112, 0, 0.482], ["O", "8j", 0.0915, 0.2352, 0.8597]], "relaxed_in": "r²SCAN", "starting_structure": "a calculated one from the Alexandria database"}, "values": {"r²SCAN_gap_without_the_coupling_eV": 1.56, "r²SCAN_gap_with_the_coupling_eV": 1.41, "valence_top_at": "zone-boundary point k = (1, 0, −0.5)", "conduction_bottom_at": "near k = (1, 0.44, −0.5)", "valence_spin_splitting_meV": 0, "valence_spin_splitting_coefficient_α_eV_Å": 0, "conduction_spin_splitting_meV": 0, "conduction_spin_splitting_coefficient_α_eV_Å": 0}, "ground_state": {"method": "r²SCAN", "program": "dft", "energy_above_hull_meV_per_atom": 81, "magnetic_order": "none"}, "notes_on_the_results": {"notes": ["Without the coupling, the valence edge at the zone-boundary point k = (0.5, 0.5, 0) has three levels within 660 meV. With it, the second pair of levels there lies 427 meV lower than the first, and the third 866 meV lower. The closest fit to one threefold level has a split-off energy of 448 meV. That doesn't count as a value, since levels so far apart may be unrelated, and fit by chance.", "Without the coupling, the conduction edge isn't a threefold level that lies clear of the other bands, so it gets no split-off energy."]}, "run_times": {"this_property": ["r²SCAN+SOC single point with band energies (10 atoms, 72 k-points, with a search for the band edges over many further k-points): 18 s on 16 vCPUs (Intel Xeon)."]}}